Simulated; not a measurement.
{"formula": "BaAu2Ga", "space_group": "Pmmn", "property": "plasma frequency and Fermi velocity", "method": {"name": "r²SCAN", "program": "The DFT code and BoltzTraP2 26.3.1", "known_error": "In our tests on 28 metals, its plasma frequencies missed the measured ones by 13% in the median and were mostly too high, most of all in the magnets Fe and FeSn, at 1.7 and 2.6 times the measured."}, "notes": ["BoltzTraP2 interpolated the bands from 450 irreducible k-points. The sums over the Fermi surface are at 300 K, without spin–orbit coupling. The plasma frequency is Drude's, unscreened. All electrons are taken to have one mean free path λ, which isn't calculated. Correlations that make electrons heavier are left out."], "values": {"plasma_frequency_eV": 4.23, "rms_fermi_velocity_1e5_m_per_s": 6.62, "resistivity_times_mean_free_path_1e-16_ohm_m2": 20.2, "lowest_plasma_frequency_eV": 1.34, "highest_plasma_frequency_eV": 5.29, "resistivity_times_mean_free_path_along_best_axis_1e-16_ohm_m2": 13.4, "resistivity_times_mean_free_path_along_worst_axis_1e-16_ohm_m2": 129}, "structure": {"origin_choice": 2, "cell": {"a": 4.636, "b": 7.111, "c": 6.234}, "sites": [["Ba", "2a", 0.25, 0.25, 0.1244], ["Au", "4e", 0.25, 0.044, 0.6291], ["Ga", "2b", 0.25, 0.75, 0.3552]], "relaxed_in": "r²SCAN", "starting_structure": "a calculated one from the Open Quantum Materials Database"}, "ground_state": {"method": "r²SCAN", "program": "dft", "energy_above_hull_meV_per_atom": 88, "magnetic_order": "none"}, "notes_on_the_results": {"notes": ["The plasma frequency is 5.29 eV along a, 4.87 along b and 1.34 along c, with a root mean square of 4.23. On their own k-mesh, these sums have 0.40 states per eV and atom at the Fermi level.", "The resistivity times λ is 13.4 × 10⁻¹⁶ Ω m² along a, 15.2 along b and 129 along c, with a harmonic mean of 20.2."]}, "run_times": {"this_property": ["r²SCAN single point with band energies (8 atoms, 240 k-points, bands at 75 k-points): 32 s on 4 vCPUs (Intel Xeon).", "r²SCAN single point with band energies, 4 runs (8 atoms, 240 k-points): from 8 s (bands at 180 k-points) to 26 s (bands at 320 k-points) on 16 vCPUs, summing to 67 s.", "BoltzTraP2, band interpolation and Boltzmann transport, 3 runs (8 atoms, 6 bands): from 5 s (180 irreducible k-points) to 7 s (450 irreducible k-points) on 4 vCPUs (AMD EPYC), summing to 18 s.", "Together these used 21 vCPU-minutes."]}}